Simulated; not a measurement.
{"formula": "Zr2PtSi2", "space_group": "C2/m", "property": "Bader charges", "method": {"name": "r²SCAN, with Bader's analysis of the density", "program": "our DFT code", "known_error": "In our tests on over 100 crystals, our DFT code's and VASP's mean charges of an element differed by 0.01 e in the median, and by about 0.3 e at most, in perchlorates, where our DFT code's match a calculation with all the electrons."}, "notes": ["Sites are numbered by element in the order of the structure's list, and are given only where an element's atoms differ by 0.05 e or more.", "A Bader charge is not an oxidation state: in a salt it's usually smaller, and in an alloy it also counts how the atoms share the space.", "Our own script averages the atoms' charges, and gives any maximum of the density on a bond between two like atoms of a non-metal or metalloid to those atoms.", "Electrons between the atoms, as in an electride, count as an atom's unless the density has a maximum there.", "The values leave out spin–orbit coupling."], "structure": {"cell": {"a": 10.202, "b": 3.968, "c": 9.568, "beta": 117.95}, "sites": [["Zr", "4i", 0.0111, 0, 0.1837], ["Zr", "4i", 0.1893, 0, 0.602], ["Pt", "4i", 0.2835, 0, 0.1451], ["Si", "4i", 0.3681, 0, 0.9359], ["Si", "4i", 0.4739, 0, 0.612]], "relaxed_in": "r²SCAN", "starting_structure": "a calculated one from the Alexandria database"}, "values": {"mean_charges_e": {"Zr": 1.49, "Pt": -1.79, "Si": -0.59}, "charges_of_unlike_sites_e": {"Zr1": 1.54, "Zr2": 1.43, "Si1": -0.03, "Si2": -1.15}, "mean_basin_volumes_Å3": {"Zr": 14.7, "Pt": 22.2, "Si": 17.0}}, "ground_state": {"method": "r²SCAN", "program": "our DFT code", "energy_above_hull_meV_per_atom": 40, "magnetic_order": "none"}, "notes_on_the_results": {"notes": ["The remaining notes are on the crystal's structure and ground state.", "Another structure of this formula, one from Alexandria in space group Immm, lies 6 meV per atom below the crystal."]}, "run_times": {"this_property": ["Our DFT code, r²SCAN single point with Bader charges (10 atoms, 540 k-points): 13 s on 16 vCPUs (AMD EPYC)."]}}